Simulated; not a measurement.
{"formula": "KIn3Cr2O8(OH)6", "space_group": "R-3m", "property": "Seebeck coefficient against doping and temperature", "of": {"carriers": "electrons"}, "method": {"name": "Boltzmann equation at a constant relaxation time, on r²SCAN's bands with spin–orbit coupling", "program": "The DFT code and BoltzTraP2 26.3.1", "known_error": "In our only tests with gaps over 1 eV in r²SCAN, on three oxides and TiCoSb, whose gaps reach 2.2 eV, it fell short of all 14 measured coefficients, typically by a third."}, "notes": ["BoltzTraP2 interpolated the bands from 32 k-points that symmetry leaves distinct, and misses further points near the edges by about 2 meV.", "Each mass is that of one parabolic band with as many electrons and the same conductivity or Seebeck coefficient.", "The values without an axis are for grains of all orientations side by side.", "While one sign of carrier conducts, the coefficient depends on how the relaxation time changes with energy, and not on its length. The second set of values has scattering in proportion to the density of states, which in doped crystals missed measurements by more, nearly always falling short, and sometimes had the wrong sign.", "Doping only moves the Fermi level in the static crystal's bands, which is crude at 10²¹ per cm³. Phonon drag and polarons are left out, and whether the crystal can be so doped or so heated isn't calculated.", "The remaining notes are on the crystal's structure and ground state.", "In a chromate or an alkali metal's vanadate, the gap in r²SCAN can be too wide, as four were by 15 to 23% in our tests."], "caution": "Some of these results are doubtful; see the notes after them.", "structure": {"cell": {"a": 7.824, "c": 17.673}, "sites": [["K", "3a", 0, 0, 0], ["In", "9d", 0.5, 0, 0.5], ["Cr", "6c", 0, 0, 0.3169], ["O", "6c", 0, 0, 0.4087], ["O", "18h", 0.1139, 0.8861, 0.7157], ["O", "18h", 0.127, 0.873, 0.1327], ["H", "18h", 0.1385, 0.8615, 0.5519]], "relaxed_in": "r²SCAN", "starting_structure": "a calculated one from the Materials Cloud three-dimensional crystals database, as copied in the data set Massive Atomic Diversity"}, "values": {"net_doping_per_cm3": [1e+18, 1e+19, 1e+20, 1e+21], "seebeck_coefficient_microvolt_per_K": {"300 K": [-767, -569, -370, -171], "600 K": [-814, -615, -417, -217], "900 K": [-837, -638, -440, -240]}, "seebeck_coefficient_with_scattering_by_density_of_states_microvolt_per_K": {"300 K": [-742, -544, -346, -151], "600 K": [-799, -600, -402, -203], "900 K": [-825, -627, -428, -228]}, "seebeck_coefficient_by_axis_microvolt_per_K": {"a": {"300 K": [-775, -577, -378, -176], "600 K": [-820, -622, -424, -224], "900 K": [-844, -646, -448, -248]}, "c": {"300 K": [-759, -560, -362, -165], "600 K": [-805, -607, -408, -208], "900 K": [-826, -628, -429, -228]}}, "conductivity_over_relaxation_time_1e18_per_ohm_m_s": {"300 K": [0.004, 0.04, 0.39, 3.6], "600 K": [0.0025, 0.025, 0.25, 2.3], "900 K": [0.0017, 0.017, 0.17, 1.6]}, "conductivity_over_relaxation_time_by_axis_1e18_per_ohm_m_s": {"a": {"300 K": [0.0031, 0.031, 0.31, 2.9], "600 K": [0.0021, 0.021, 0.2, 1.9], "900 K": [0.0015, 0.015, 0.15, 1.4]}, "c": {"300 K": [0.0057, 0.056, 0.56, 5.0], "600 K": [0.0033, 0.033, 0.33, 3.0], "900 K": [0.0022, 0.022, 0.21, 2.0]}}, "fermi_level_above_the_conduction_band_bottom_eV": {"300 K": [-0.18, -0.12, -0.06, 0.0], "600 K": [-0.41, -0.29, -0.17, -0.05], "900 K": [-0.66, -0.48, -0.3, -0.12]}, "conductivity_mass_in_electron_masses": {"300 K": [7.1, 7.1, 7.1, 7.8], "600 K": [11, 11, 11, 12], "900 K": [17, 17, 17, 18]}, "seebeck_mass_in_electron_masses": {"300 K": [8.3, 8.3, 8.2, 7.4], "600 K": [6.0, 6.0, 5.9, 5.5], "900 K": [4.8, 4.8, 4.7, 4.5]}, "highest_power_factor_over_relaxation_time_1e10_W_per_m_K2_s": {"300 K": 11, "600 K": 11, "900 K": 9.1}, "doping_at_that_power_factor_per_cm3": {"300 K": 8e+20, "600 K": 1e+21, "900 K": 1e+21}, "seebeck_coefficient_at_that_power_factor_microvolt_per_K": {"300 K": -191, "600 K": -217, "900 K": -240}, "gap_of_these_bands_eV": 2.93}, "ground_state": {"method": "r²SCAN", "program": "dft", "energy_above_hull_meV_per_atom": 0, "magnetic_order": "none"}, "notes_on_the_results": {"notes": ["The electrons are so heavy that they may hop rather than move in bands, which the calculation assumes.", "The bands have a gap of 2.93 eV, against a gap of 2.94 eV without spin–orbit coupling.", "Within 0.3 eV of their bottom, the conduction bands have minima at Γ (one valley, shared by 2 bands), at the zone-boundary point k = (0.5, 0, 0.5) (one valley, 0.15 eV higher) and at the zone-boundary point k = (0.5, 0, 0.5) (one valley, 0.20 eV higher). Here k is in the reciprocal axes of the conventional cell. Valleys with a barrier of under 15 meV between them count as one.", "The highest power factor is sought among the dopings of 10¹⁷ to 10²¹ per cm³ that give the coefficient the carriers' own sign, and leave the Fermi level within 0.5 eV of the gap. At 600 and 900 K it is still rising at one of those limits."]}, "run_times": {"this_property": ["r²SCAN+SOC single point with band energies, 2 runs (26 atoms, 3×3×3 k-mesh): 13 s (bands at 19 k-points) and 27 s (bands at 41 k-points) on 16 vCPUs.", "BoltzTraP2, band interpolation and Boltzmann transport (26 atoms, 18 bands, 32 irreducible k-points): 5 s on 4 vCPUs (Intel Xeon).", "BoltzTraP2, band interpolation and search for valleys (26 atoms, 18 bands, 32 irreducible k-points): 2 s on 4 vCPUs (Intel Xeon).", "Together these used 11 vCPU-minutes."]}}